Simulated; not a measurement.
{"formula": "Ge(SO3)2", "space_group": "P2_1/c", "property": "point defect", "of": {"defect": "interstitial O"}, "method": {"name": "r²SCAN supercell at one k-point, searched from several starting structures in PBEsol, corrected for its size, and set against HSE06's band edges", "program": "VASP 6.6.1, with our DFT code for the band edges and the permittivity, and pydefect 0.10.1 for the correction"}, "notes": ["Charges from 0 to −2 were calculated, in a supercell of 72 atoms whose images lie 9.8 Å apart. There, at one mean-value k-point, away from Γ, VASP relaxed nine defect structures with PBEsol, and then, with r²SCAN, the best at each charge that the defect held. A relaxation stops, often at its first step in the second functional, once it is predicted to gain under 4 meV more in the first or 8 meV in the second, and that gain is counted. One that runs out of steps may have up to 50 meV left. The size correction (after Kumagai and Oba) uses a static permittivity of 6.0 to 8.7 by axis.", "O₂ is taken as no richer than at 1000 K and 1 bar, and all else is at 0 K.", "Only its likeliest places were calculated, so a lower one may have been missed. Only the nearest neighbours are listed, so longer bonds may be left out. HSE06 often makes so wide a gap too narrow, by a few tenths of an eV or, in the widest, by over 2 eV, so levels may lie further from one edge or both than is given, and one just inside the true gap may be missed. The edges' error also passes into the formation energies of charged states, and of those with a shallow or localised carrier.", "The remaining notes are on the crystal's structure and ground state.", "The gap in r²SCAN is typically 20 to 30% too narrow, by our tests."], "structure": {"cell": {"a": 4.907, "b": 6.643, "c": 8.67, "beta": 123.88}, "sites": [["Ge", "2a", 0, 0, 0], ["S", "4e", 0.32, 0.1866, 0.8086], ["O", "4e", 0.206, 0.0934, 0.2457], ["O", "4e", 0.2771, 0.1717, 0.9733], ["O", "4e", 0.3035, 0.7152, 0.5857]], "relaxed_in": "r²SCAN", "starting_structure": "a guess, made by putting other elements into another crystal's structure, and relaxing or resizing it with learned potentials"}, "values": {"host_band_gap_eV": 5.07, "stable_charges": [0], "further_charges_may_be_stable": true, "transition_levels": [], "formation_energy_with_fermi_level_at_valence_band_top_eV": {"0": 0.11, "-1": 6.17, "-2": 10.52}, "formation_energy_with_fermi_level_in_mid_gap_eV": 0.11, "growth_for_these_energies": {"favours_the_defect": "most", "chemical_potentials_from_elements_at_0_K_eV": {"O": -1.63}, "in_equilibrium_with": ["the phases into which the crystal would decompose, in its place", "elemental S", "solid GeO₂ from the Materials Project", "solid Ge(SO₄)₂ from our own calculations"]}}, "ground_state": {"method": "r²SCAN", "program": "our DFT code", "energy_above_hull_meV_per_atom": 32, "magnetic_order": "none"}, "notes_on_the_results": {"notes": ["Aligned by the mean electrostatic potential, HSE06's valence-band top lies 0.72 eV below r²SCAN's, and its conduction-band bottom 0.35 eV above r²SCAN's, whose gap is 4.00 eV with the supercell's settings. Unless it is said below, a deep level stays put while those edges move, so its depth changes by that edge's shift.", "The defect is neutral at every Fermi level, with no level in the gap. No negative state was found to be stable in the gap (though the crossing (0/−2) lies only 0.14 eV inside the conduction band).", "At a charge of 0, it has 1 S at 1.40 Å.", "At a charge of −2 it or the atoms near it can rearrange, but the best such structure that was found misses being stable by 0.27 eV where it comes nearest: it has 1 S at 1.44 Å, and one O atom has moved 1.1 Å away from it.", "These energies put the crystal 32 meV per atom above its competing phases of other formulas, so it is taken as level with them, which narrows the chemical potentials' range or fixes them. From its element at 0 K, whatever else that would form, it costs 1.63 eV less.", "No run was made at a positive charge, since the search stops where PBEsol shows no level of the defect's own for more holes, so such a state isn't ruled out."], "on_the_method": {"known_error": "This sort of defect wasn't checked systematically, but donors' levels deeper than 0.1 eV were 0.4 eV from measured ones on average, and anion vacancies' 0.6 eV; formation energies were 0.5 eV off for Schottky and Frenkel pairs, nearly all in halides, and a like calculation of neutral oxygen vacancies was 0.8 eV off."}}, "run_times": {"this_property": ["Our DFT code, r²SCAN single point (18 atoms, 48 k-points): 13 s on 4 vCPUs (Intel Xeon).", "Our DFT code, HSE06 single point with band energies (18 atoms, 24 k-points, bands at 1 k-point): 39 s on 16 vCPUs (AMD EPYC).", "Our DFT code, r²SCAN single point with band energies (18 atoms, 72 k-points, bands at 4 k-points): 13 s on 4 vCPUs (AMD EPYC).", "Our DFT code, r²SCAN DFPT Γ-point phonons, permittivity and Born charges with their ground state (18 atoms, 48 k-points, further k-points of its own for the field's response): 35 s on 16 vCPUs (AMD EPYC).", "pydefect, finite-size charge corrections, 11 runs: 2 to 6 s each on 4 vCPUs, summing to 39 s.", "Its runs, timed or not, include those on the perfect crystal, and any on an element, but not those behind its hull of competing phases."]}}